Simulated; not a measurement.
{"formula": "SrAgZn", "space_group": "P-6m2", "property": "Bader charges", "method": {"name": "r²SCAN, with Bader's analysis of the density", "program": "our DFT code", "known_error": "In our tests on over 100 crystals, our DFT code's and VASP's mean charges of an element differed by 0.01 e in the median, and by about 0.3 e at most, in perchlorates, where our DFT code's match a calculation with all the electrons."}, "notes": ["A Bader charge is not an oxidation state: in a salt it's usually smaller, and in an alloy it also counts how the atoms share the space.", "Our own script averages the atoms' charges, and gives any maximum of the density on a bond between two like atoms of a non-metal or metalloid to those atoms.", "Electrons between the atoms, as in an electride, count as an atom's unless the density has a maximum there."], "structure": {"cell": {"a": 4.591, "c": 4.265}, "sites": [["Sr", "1a", 0, 0, 0], ["Ag", "1d", "1/3", "2/3", 0.5], ["Zn", "1f", "2/3", "1/3", 0.5]], "relaxed_in": "r²SCAN", "starting_structure": "a calculated one from the Alexandria database"}, "values": {"mean_charges_e": {"Sr": 1.37, "Ag": -0.94, "Zn": -0.44}, "mean_basin_volumes_Å3": {"Sr": 20.8, "Ag": 31.3, "Zn": 25.7}}, "ground_state": {"method": "r²SCAN", "program": "our DFT code", "energy_above_hull_meV_per_atom": 10, "magnetic_order": "none"}, "run_times": {"this_property": ["Our DFT code, r²SCAN single point with Bader charges (3 atoms, 3,600 k-points): 22 s on 4 vCPUs (Intel Xeon)."]}}